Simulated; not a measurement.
{"formula": "LuBi2O4Cl", "space_group": "P4/mmm", "property": "electronic permittivity and Born charges", "method": {"name": "HSE06 perturbation theory, with the ions held, on the structure from r²SCAN", "program": "dft", "known_error": "In our tests of HSE06 on 19 crystals without moments, the electronic permittivity was typically 2% from the measured one, and at worst 35% too low."}, "notes": ["The indices and the reflectance, at normal incidence, hold well below the gap and above the vibrations, and the polarisability is by Clausius and Mossotti's relation. A single permittivity is a mean over directions, and the single index and the reflectance follow from the mean electronic permittivity. The principal indices are listed lowest first, and the birefringence is their spread.", "Tensors have x along a and y in the plane of a and b, and a Born tensor is that of the atom at its site's listed position, with a row for each direction of the field.", "The structure's stability wasn't tested in HSE06.", "The values leave out spin–orbit coupling.", "The remaining notes are on the crystal's structure and ground state.", "The gap in r²SCAN is typically 20 to 30% too narrow, by our tests.", "With spin–orbit coupling a gap in r²SCAN is usually too narrow, so it needn't be nearer the real one than the gap without."], "caution": "Some of these results are doubtful; see the notes after them.", "values": {"electronic_permittivity": 4.86, "refractive_index": 2.2, "principal_refractive_indices": [2.115, 2.247, 2.247], "birefringence": 0.132, "reflectance_below_the_gap": 0.141, "electronic_polarisability_Å3_per_formula_unit": 17.6, "electronic_permittivity_tensor": [[5.05, 0, 0], [0, 5.05, 0], [0, 0, 4.47]], "born_charges_e": [{"site": "Lu", "mean": 4.03, "tensor": [[3.63, 0, 0], [0, 3.63, 0], [0, 0, 4.84]]}, {"site": "Bi", "mean": 4.22, "tensor": [[4.94, 0, 0], [0, 4.94, 0], [0, 0, 2.78]]}, {"site": "O", "mean": -2.66, "tensor": [[-3.71, 0, 0], [0, -2.11, 0], [0, 0, -2.14]]}, {"site": "Cl", "mean": -1.84, "tensor": [[-1.85, 0, 0], [0, -1.85, 0], [0, 0, -1.84]]}]}, "structure": {"cell": {"a": 3.83, "c": 8.951}, "sites": [["Lu", "1a", 0, 0, 0], ["Bi", "2h", 0.5, 0.5, 0.2757], ["O", "4i", 0, 0.5, 0.1503], ["Cl", "1b", 0, 0, 0.5]], "relaxed_in": "r²SCAN", "starting_structure": "a measured one from the Crystallography Open Database"}, "ground_state": {"method": "r²SCAN", "program": "dft", "energy_above_hull_meV_per_atom": 0, "magnetic_order": "none"}, "notes_on_the_results": {"notes": ["Those differ slightly, which adds to the error of any difference between the runs, and can by itself fail a check.", "The field's k-mesh was a little too coarse. So HSE06's response is corrected by two thirds of the change that r²SCAN shows from that mesh to a converged one, since HSE06's electronic permittivity changed by about that share in our tests. Uncorrected, the mean electronic permittivity is 4.79."]}, "run_times": {"this_property": ["HSE06 single point (8 atoms, 32 k-points): 19 s on 16 vCPUs (Intel Xeon).", "HSE06 DFPT permittivity and Born charges with their ground state (8 atoms, 32 k-points): 2.4 min on 16 vCPUs (Intel Xeon).", "r²SCAN DFPT permittivity and Born charges with their ground state (8 atoms, 32 k-points): 52 s on 4 vCPUs (Intel Xeon).", "r²SCAN DFPT permittivity and Born charges with their ground state (8 atoms, 100 k-points, further k-points of its own for the field's response): 31 s on 4 vCPUs (Intel Xeon 6975P-C).", "Together these used 49 vCPU-minutes."]}}